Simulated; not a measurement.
{"formula": "Ni2Pt3O8", "space_group": "C2/m", "property": "band gap and magnetic moments under pressure", "method": {"name": "r²SCAN+U (U = 2.4 eV on Ni), from cells of slightly less and more volume with the shape and atoms relaxed, at 0 K", "program": "dft", "known_error": "In our tests of r²SCAN on nine mostly stiff crystals without moments, the gap's dE/d ln V was on average 1.0 eV from the measured one and its dE/dP 7 meV per GPa, though a soft crystal's error per GPa can be many times that, and those tests say nothing of a magnet's slopes."}, "notes": ["The slopes leave out spin–orbit coupling, which can change them.", "The remaining notes are on the crystal's structure and ground state.", "In our tests on oxides of divalent Mn or Ni, the gap in r²SCAN with a U was mostly too narrow, by up to 1.8 eV.", "r²SCAN+U can choose the wrong magnetic order, or give one to a crystal that really has none."], "structure": {"cell": {"a": 9.309, "b": 6.033, "c": 5.273, "beta": 97.77}, "sites": [["Ni", "4i", 0.2978, 0, 0.9421], ["Pt", "2a", 0, 0, 0], ["Pt", "4h", 0, 0.2523, 0.5], ["O", "4i", 0.1078, 0, 0.355], ["O", "4i", 0.3894, 0, 0.6299], ["O", "8j", 0.1238, 0.2312, 0.8494]], "relaxed_in": "r²SCAN+U (U = 2.4 eV on Ni)", "starting_structure": "a calculated one from the Alexandria database"}, "values": {"gap_slope_with_pressure_meV_per_GPa": 15.1, "gap_slope_with_log_volume_eV": -2.05, "least_direct_gap_slope_with_log_volume_eV": -1.94, "log_moment_slope_with_log_volume": 0.04, "hydrostatic_bulk_modulus_GPa": 135}, "ground_state": {"method": "r²SCAN+U", "program": "dft", "energy_above_hull_meV_per_atom": 52, "band_gap_eV": 1.52, "band_gap_with_spin_orbit_eV": 1.6, "magnetic_order": "antiferromagnetic"}, "notes_on_the_results": {"notes": ["With 2% less and more volume (steps of 0.02 in ln V), and the shape and atoms relaxed, in the same magnetic order, the pressure changes by +2.81 and −2.60 GPa, which is a bulk modulus of 135 GPa. Each 1% of volume changes a by 0.72%, b by 0.19% and c by 0.13%, and the angles too.", "The r²SCAN+U gap changes by +43 meV when squeezed and by −39 meV when stretched, so dE/d ln V is −2.05 eV and dE/dP is 15.1 meV per GPa.", "The least direct gap changes by +40 meV when squeezed and by −38 meV when stretched, so its dE/d ln V is −1.94 eV and its dE/dP is 14.4 meV per GPa.", "The integral of the spin density's size, which is 0.30 μB per atom, changes by −0.08% when squeezed and by +0.07% when stretched, so d ln m/d ln V is 0.04."]}, "run_times": {"this_property": ["r²SCAN+U relaxation in a fixed cell, 7 runs (13 atoms, 288 k-points, spin-polarised): from 30 s (1 step) to 72 s (5 steps) on 16 vCPUs (AMD EPYC), summing to 5.7 min.", "r²SCAN+U single point with band energies, 3 runs (13 atoms, 288 k-points, spin-polarised): from 28 s to 35 s (both of those: bands at 74 k-points) on 16 vCPUs (AMD EPYC), summing to 91 s.", "Together these used 1.9 vCPU-hours."]}}